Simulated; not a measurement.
{"formula": "Au6Bi5", "space_group": "Cmmm", "property": "relaxed structure and formation energy", "method": {"name": "r²SCAN", "program": "dft", "known_error": "On compounds other than oxides and halides in our tests, it missed measured formation enthalpies by 0.06 eV per atom and volumes by 1.6% on average. Its competing phases and elements may have used any of our builds. Put on one zero, their energies agreed within 0.13 meV per atom in nine of ten, but about one magnetic run in fifty ended in another state."}, "notes": ["A learned potential took the relaxation's first steps, and DFT finished it. No distortion of lower symmetry was looked for, except any that an order of spins or orbitals brings, so the crystal may be unstable against one.", "The values with spin–orbit coupling rest on a further run, with no atom moved. All the others leave it out. In our tests on four compounds of Pb, formation energies lay 0.12 eV per atom below measured enthalpies on average without the coupling, and 0.03 below with it.", "The hull is built from a list of measured and predicted phases of these elements, in the same method. Most of those were relaxed by a learned potential and then loosely by DFT, which in a few left the potential's cell as it was.", "In our tests the cohesive energies of 22 transition metals missed by 0.4 eV per atom on average, and a compound carries its elements' errors in proportion.", "Without spin–orbit coupling, which lowers free atoms of Tl, Pb, Bi and Po, the cohesive energy is too high.", "The states at the Fermi level are averaged over about 0.1 eV.", "A label such as Au1 counts that element's sites, in the structure's order.", "The formation energy is relative to fcc Au and rhombohedral Bi.", "Our list of phases has no other structure of this formula, so none was compared."], "values": {"formation_energy_eV_per_atom": 0.041, "energy_above_hull_meV_per_atom": 52, "cohesive_energy_eV_per_atom": 2.86, "band_gap_eV": 0.0, "states_at_fermi_level_per_eV_per_atom": 0.4, "unenhanced_sommerfeld_coefficient_mJ_per_K2_per_mol_of_atoms": 0.94, "density_g_per_cm3": 13.93, "volume_Å3_per_atom": 24.13, "magnetic_order": "none", "formation_energy_with_spin_orbit_eV_per_atom": 0.093, "band_gap_with_spin_orbit_eV": 0.0, "states_at_fermi_level_with_spin_orbit_per_eV_per_atom": 0.44, "dimensions_of_bonding": 3, "is_polar": false, "nearest_neighbours_Å": {"Au–Au": 2.66, "Au–Bi": 2.9}, "neighbours": {"Au1": "3 Au (1 at 2.66 and 2 at 2.80 Å) and 6 Bi (2 at 3.10 and 4 at 3.23 Å)", "Au2": "2 Au at 2.80 Å and 5 Bi (1 at 2.90 and 4 at 2.99 Å)", "Au3": "2 Au at 2.92 Å and 7 Bi (1 at 2.99, 4 at 3.00 and 2 at 3.31 Å)", "Bi1": "8 Au at 3.23 Å", "Bi2": "7 Au (1 at 2.90, 4 at 3.00 and 2 at 3.31 Å)", "Bi3": "7 Au (5 at 2.99 and 2 at 3.10 Å)"}, "shortest_distances_of_other_pairs_Å": {"Bi–Bi": 3.81}, "lowest_mixture_of_other_formulas": [{"formula": "AuBi", "space_group": "P6_3/mmc", "share_of_atoms": 0.909, "formation_energy_eV_per_atom": -0.012, "structure_is_from": "Alexandria"}, {"formula": "Au", "share_of_atoms": 0.091}], "energy_above_that_mixture_meV_per_atom": 52}, "structure": {"cell": {"a": 4.23, "b": 30.597, "c": 4.102}, "sites": [["Au", "4i", 0, 0.0435, 0], ["Au", "4i", 0, 0.3965, 0], ["Au", "4j", 0, 0.217, 0.5], ["Bi", "2c", 0.5, 0, 0.5], ["Bi", "4i", 0, 0.3018, 0], ["Bi", "4j", 0, 0.1193, 0.5]], "relaxed_in": "r²SCAN", "before_relaxation": {"source": "a calculated one from the Alexandria database", "space_group": "Cmmm", "cell": {"a": 4.404, "b": 30.641, "c": 4.028}, "sites": [["Au", "4i", 0, 0.0438, 0], ["Au", "4i", 0, 0.3982, 0], ["Au", "4j", 0, 0.2182, 0.5], ["Bi", "2c", 0.5, 0, 0.5], ["Bi", "4i", 0, 0.3017, 0], ["Bi", "4j", 0, 0.1202, 0.5]]}}, "notes_on_the_results": {"notes": ["The relaxed crystal is itself among the listed phases, one from Alexandria.", "No lower state came from starting with parallel or opposed spins."]}, "run_times": {"relaxation_and_ground_state": ["The learned potential PET-MAD, first guess at the structure, which DFT may not use (11 atoms): 12 s on 4 vCPUs (Intel Xeon).", "r²SCAN single point, 10 runs (11 atoms): from 12 s (140 k-points, light settings) to 32 s (336 k-points) on 4 vCPUs (AMD EPYC), summing to 3.7 min.", "r²SCAN single point, 4 runs (22 atoms, spin-polarised, light settings): from 20 s (70 k-points) to 47 s (80 k-points) on 16 vCPUs (AMD EPYC), summing to 2.3 min.", "r²SCAN relaxation (11 atoms, 140 k-points, 6 steps): 15 s on 16 vCPUs (AMD EPYC).", "r²SCAN single point with band energies (11 atoms, 168 k-points, bands at 171 k-points): 14 s on 16 vCPUs (AMD EPYC).", "r²SCAN single point with density of states (11 atoms, 100 k-points, 800-point k-mesh for the density of states): 11 s on 16 vCPUs (AMD EPYC).", "r²SCAN+SOC single point with density of states (11 atoms, 100 k-points, 800-point k-mesh for the density of states): 48 s on 16 vCPUs (AMD EPYC).", "Together these used 75 vCPU-minutes."]}}